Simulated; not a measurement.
{"formula": "Co2(SO4)3", "space_group": "R-3c", "property": "electronic permittivity and Born charges", "method": {"name": "HSE06 perturbation theory, with the ions held, on the structure from r²SCAN+U (U = 2.3 eV on Co), in its magnetic order", "program": "dft", "known_error": "In our tests of HSE06 on 15 magnetic insulators, beside four in which it gave no value or didn't finish, the electronic permittivity was typically 6% from the measured one, and no crystal's mean error was much over 10%, except in two compounds of Eu, whose values were 20 and 51% too high."}, "notes": ["The indices and the reflectance, at normal incidence, hold well below the gap and above the vibrations, and the polarisability is by Clausius and Mossotti's relation. A single permittivity is a mean over directions, and the single index and the reflectance follow from the mean electronic permittivity. The principal indices are listed lowest first, and the birefringence is their spread.", "Tensors have x along a and y in the plane of a and b, and a Born tensor is that of the atom at its site's listed position, with a row for each direction of the field. An element's sites are numbered in the structure's order.", "The remaining notes are on the crystal's structure and ground state.", "In our tests on oxides, the gap in r²SCAN with a U missed measured ones by 0.5 eV on average, and was about as often too wide as too narrow.", "r²SCAN+U can choose the wrong magnetic order, or give one to a crystal that really has none."], "caution": "Some of these results are doubtful; see the notes after them.", "structure": {"cell": {"a": 8.523, "c": 20.831}, "sites": [["Co", "12c", 0, 0, 0.1412], ["S", "18e", 0.2925, 0, 0.25], ["O", "36f", 0.009, 0.201, 0.1914], ["O", "36f", 0.0226, 0.193, 0.9167]], "relaxed_in": "r²SCAN+U (U = 2.3 eV on Co)", "starting_structure": "a calculated one from the Alexandria database"}, "values": {"electronic_permittivity": 3.84, "refractive_index": 1.96, "principal_refractive_indices": [1.886, 1.994, 1.994], "birefringence": 0.108, "reflectance_below_the_gap": 0.105, "electronic_polarisability_Å3_per_formula_unit": 25.3, "electronic_permittivity_tensor": [[3.98, 0, 0], [0, 3.98, 0], [0, 0, 3.56]], "born_charges_e": [{"site": "Co", "mean": 4.76, "tensor": [[4.85, -0.12, 0], [0.12, 4.85, 0], [0, 0, 4.57]]}, {"site": "S", "mean": 5.28, "tensor": [[5.59, 0, 0], [0, 5.58, 0.3], [0, -1.81, 4.66]]}, {"site": "O1", "mean": -2.04, "tensor": [[-1.52, 0.64, 0.91], [0.58, -2.07, -1.4], [0.53, -1.25, -2.52]]}, {"site": "O2", "mean": -2.19, "tensor": [[-1.68, 1.0, 0.32], [1.05, -3.55, -0.72], [0.7, -1.2, -1.34]]}]}, "ground_state": {"method": "r²SCAN+U", "program": "dft", "energy_above_hull_meV_per_atom": 42, "magnetic_order": "antiferromagnetic", "kind_of_order_is_decided_in_this_method": false}, "notes_on_the_results": {"notes": ["Where the gap without exact exchange is narrow or closed, as it is here, HSE06's electronic permittivity can be far off.", "The structure's stability wasn't tested in HSE06. In r²SCAN+U a vibration at Γ is imaginary, at 173i cm⁻¹.", "The remaining notes are on the crystal's structure and ground state.", "Another structure of this formula, one built by analogy with a form of Fe₂S₃O₁₂, in space group P-1, lies 13 meV per atom below the crystal."]}, "run_times": {"this_property": ["HSE06 single point (34 atoms, 3×3×3 k-mesh, spin-polarised): 4.5 min on 16 vCPUs (Intel Xeon).", "HSE06 DFPT permittivity and Born charges with their ground state (34 atoms, 3×3×3 k-mesh, further k-points of its own for the field's response, spin-polarised): 9.3 min on 32 vCPUs (Intel Xeon).", "Together these used 6.2 vCPU-hours."]}}